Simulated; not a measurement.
{"formula": "CaMnO3", "space_group": "I4/mcm", "property": "Bader charges", "method": {"name": "r²SCAN+U (U = 1.7 eV on Mn), with Bader's analysis of the density", "program": "our DFT code", "known_error": "In our tests on over 100 crystals, our DFT code's and VASP's mean charges of an element differed by 0.01 e in the median, and by about 0.3 e at most, in perchlorates, where our DFT code's match a calculation with all the electrons."}, "notes": ["A Bader charge is not an oxidation state: in a salt it's usually smaller, and in an alloy it also counts how the atoms share the space.", "Our own script averages the atoms' charges, and gives any maximum of the density on a bond between two like atoms of a non-metal or metalloid to those atoms.", "The remaining notes are on the crystal's structure and ground state.", "In our tests on oxides, the gap in r²SCAN with a U missed measured ones by 0.5 eV on average, and was about as often too wide as too narrow.", "r²SCAN+U can choose the wrong magnetic order, or give one to a crystal that really has none."], "caution": "The crystal's structure or ground state is in some doubt; see the notes after the results.", "structure": {"cell": {"a": 5.216, "c": 7.57}, "sites": [["Ca", "4b", 0, 0.5, 0.25], ["Mn", "4c", 0, 0, 0], ["O", "4a", 0, 0, 0.25], ["O", "8h", 0.1959, 0.6959, 0]], "relaxed_in": "r²SCAN+U (U = 1.7 eV on Mn)", "starting_structure": "a calculated one from the Open Quantum Materials Database"}, "values": {"mean_charges_e": {"Ca": 1.61, "Mn": 2.03, "O": -1.21}, "mean_basin_volumes_Å3": {"Ca": 11.0, "Mn": 6.4, "O": 11.3}}, "ground_state": {"method": "r²SCAN+U", "program": "our DFT code", "energy_above_hull_meV_per_atom": 27, "magnetic_order": "antiferromagnetic"}, "notes_on_the_results": {"notes": ["The remaining notes are on the crystal's structure and ground state.", "Another structure of this formula, one from the Materials Project in space group Pnma, lies 15 meV per atom below the crystal."]}, "run_times": {"this_property": ["Our DFT code, r²SCAN+U single point with Bader charges (20 atoms, 192 k-points, spin-polarised): 17 s on 16 vCPUs (AMD EPYC)."]}}